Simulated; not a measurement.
{"formula": "CoNiSb4", "space_group": "P2/m", "property": "Mössbauer parameters", "of": {"nucleus": "121Sb"}, "method": {"name": "r²SCAN", "program": "dft", "known_error": "In our tests its isomer shifts missed 16 measured ones by 0.5 mm/s on average, and its quadrupole couplings missed 83 measured ones of various elements, three of them Sb's, by 10% in the median."}, "notes": ["The parameters are for atoms at rest. Velocities are for the γ ray of 37.13 keV. The coupling is eQVzz, for the ground level's tabulated quadrupole moment Q of −543 mb (Stone, IAEA, INDC(NDS)-0833, 2021). A site's number counts its element's sites in the structure's order.", "The isomer shift is against InSb, from the density at the nucleus by a straight line that is fitted to the measured shifts of 16 sites. In our tests that line put InSb itself at +0.47 mm/s, and not at zero. How well it ranks similar crystals hasn't been tested.", "Spin–orbit coupling is left out, which can move the gradients at and beside Sb. In our tests it moved some heavy elements' by next to nothing, and Bi's in Bi₂Se₃ by over half.", "The remaining notes are on the crystal's structure and ground state.", "r²SCAN puts the magnetic metals Cr, Fe and Co too low in energy beside many of their compounds, so one that has been made can seem unstable, most of all where that element is among its competing phases."], "structure": {"cell": {"a": 5.288, "b": 3.71, "c": 6.323, "beta": 89.87}, "sites": [["Co", "1a", 0, 0, 0], ["Ni", "1h", 0.5, 0.5, 0.5], ["Sb", "2m", 0.2098, 0, 0.6444], ["Sb", "2n", 0.284, 0.5, 0.1377]], "relaxed_in": "r²SCAN", "starting_structure": "a calculated one from the Open Quantum Materials Database"}, "values": {"sites": {"Sb1": {"isomer_shift_mm_per_s": -0.62, "quadrupole_coupling_mm_per_s": 6.81, "Vzz_1e21_V_per_m2": -15.5, "asymmetry": 0.41, "Vzz_axis": "towards a neighbouring Co"}, "Sb2": {"isomer_shift_mm_per_s": -0.44, "quadrupole_coupling_mm_per_s": -5.14, "Vzz_1e21_V_per_m2": 11.7, "asymmetry": 0.38, "Vzz_axis": "at 78° to its shortest bond (to Co)"}}, "mean_isomer_shift_mm_per_s": -0.53}, "ground_state": {"method": "r²SCAN", "program": "dft", "energy_above_hull_meV_per_atom": 33, "magnetic_order": "none"}, "notes_on_the_results": {"notes": ["By Löwdin's projections, Sb1's valence shell holds 1.73 s and 3.34 p electrons, of which the p orbital along the axis of Vzz holds 1.19 electrons, and the two across it 1.07 each on average; Sb2's valence shell holds 1.72 s and 3.35 p electrons, of which the p orbital along the axis of Vzz holds 1.02 electrons, and the two across it 1.16 each on average. These counts move charge from anions to cations, so they compare only between sites with like neighbours, and to about 0.03 electron. In our tests an imbalance of under 0.2 electron followed the gradient poorly. In a few test crystals an s electron was worth about −19 mm/s of shift, and a p electron +1."]}, "run_times": {"this_property": ["r²SCAN single point with electric field gradients, 2 runs (6 atoms): 19 s (1,440 k-points) and 29 s (3,168 k-points) on 16 vCPUs (AMD EPYC).", "r²SCAN single point (6 atoms, 700 k-points): 35 s on 4 vCPUs (AMD EPYC).", "Together these used 15 vCPU-minutes."]}}